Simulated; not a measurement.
{"material": "amorphous Al₂O₃ on GaAs", "family": "amorphous oxides melted in DFT on cubic channels", "design": {"channel": "GaAs", "host": "Al", "guest": null, "share": 0.5, "nitrogen": 0}, "what": "one periodic stack of amorphous Al₂O₃ and GaAs(001), with two interfaces", "formula": "Al62Ga48As40O105", "method": "A stack is periodic, with two abrupt interfaces on GaAs(001), and has no native oxide, interlayer, hydrogen or fixed charge. Both of the channel's faces end in Ga. The insulator has just enough extra anions to take the electrons of the faces' cut bonds. The insulator was first melted and quenched between the faces by the learned potential PET-MAD. It was melted again by Langevin dynamics in r²SCAN (420 eV, Γ point, steps of 3 fs, every mass set to 25 u), for 3.6 ps at 4500 K, and cooled over 8.1 ps. The channel was held as the potential had left it, and its outer three planes were freed below 1100 K. Then r²SCAN relaxed it for up to about eight steps at one k-point, with the channel's inner planes held, and lined up the two sides by the potentials at their atoms. The insulator's edges are medians over 6 cells of the glass alone, which PET-MAD quenched and r²SCAN relaxed. They are from PBE0 with 1/ε∞ of exact exchange, in one snapshot of PET-MAD's zero-point and 300 K vibrations. The channel's edges are HSE06's at r²SCAN's lattice, with the valence edge raised as spin–orbit coupling raises r²SCAN's. The code is our DFT code, but for the channel's lattice and spin–orbit shift and the glass's ε∞, which are VASP's.", "check_against_measurements": {"summary": "This method failed its check, on eight pairs whose measured values were already known, all by internal photoemission in one group. The insulator's conduction edge over the channel's valence edge was 0.46 eV off about its mean miss (root mean square), where 0.35 was asked. The same stacks gave about 0.6 without the DFT melt, and one value for every pair would give 0.22. The edge lay 0.4 eV too low on silicon, on average, with ZrO₂'s 0.9 eV too low, and 0.4 eV too high on Ge and GaAs. Barriers for holes weren't scored. The channel's gap, which the barrier for electrons subtracts, is unchecked, as are the density, the permittivity and the bonds.", "properties": {}}, "caveats": ["The channel's faces keep much of the shape that the potential gave them. In trials, about three quarters of silicon's bonds to the insulator outlasted the DFT melt, and a third of Ge's and GaAs's. A silica-rich glass may melt only in part, as half or more of a silica layer's bonds outlasted it too.", "A stack has a gap if r²SCAN gives it over 0.3 eV at its one k-point. The others are averaged in, and the mean is unsound if they are the majority.", "By our own rule, a cell is partly crystallised if its cations' strongest Bragg peak is over half a perfect crystal's. Glassy ones have 0.15 to 0.4 of it, and some lie between.", "The hybrid's gaps of these glasses can miss those of real films by about 2 eV either way. Silica's is 9.9 eV against a measured 8.9 (Afanas'ev and Stesmans, 2000)."], "against_photoemission": "In this design's mean, the insulator's conduction edge over the channel's valence edge is 0.31 eV above one group's measured value, and the barrier for holes is 0.88 eV above what follows from that group's gap of the insulator. Without the DFT melt, the insulator's conduction edge over the channel's valence edge is 0.15 eV above one group's measured value, and the barrier for holes is 1.05 eV above what follows from that group's gap of the insulator.", "this_stack": {"electron_barrier_ev": 2.539, "hole_barrier_ev": 3.479, "r2scan_gap_at_one_k_point_ev": 1.352}, "mean_of_all_stacks": {"electron_barrier_ev": 2.508, "hole_barrier_ev": 3.51, "percent_with_a_gap": 100.0}, "partly_crystallised": false, "strongest_bragg_peak_of_the_cations": 0.16, "mean_atom_of_the_channel_faces": {"bonds_to_insulator_anions": 2.0, "bonds_to_insulator_cations": 0.312, "bonds_along_the_face": 0.0, "share_with_under_four_bonds": 0.0}, "largest_force_left_ev_angstrom": 0.048, "without_the_dft_melt": {"electron_barrier_ev": 2.713, "hole_barrier_ev": 3.306}, "share_of_face_bonds_that_outlasted_the_dft_melt": 0.2, "share_of_insulator_bonds_that_outlasted_it": 0.12, "oxygen_oxygen_bonds": 0, "structure_from_learned_potential": {"lattice_angstrom": [[11.336, 0.0, 0.0], [0.0, 11.336, 0.0], [0.0, 0.0, 32.428]], "sites_fractional": [["Ga", 0.0374, 0.0379, 0.4299], ["Ga", 0.2342, 0.2595, 0.4366], ["Ga", 0.0236, 0.5571, 0.4465], ["Ga", 0.2391, 0.7638, 0.4406], ["Ga", 0.4553, 0.9812, 0.4395], ["Ga", 0.7594, 0.2548, 0.4225], ["Ga", 0.5377, 0.5261, 0.4481], ["Ga", 0.7458, 0.7446, 0.4307], ["As", 0.1174, 0.3968, 0.3969], ["As", 0.3648, 0.1283, 0.3942], ["As", 0.1314, 0.8821, 0.3902], ["As", 0.3778, 0.6251, 0.403], ["As", 0.6213, 0.3889, 0.3939], ["As", 0.8829, 0.1217, 0.3865], ["As", 0.6154, 0.8811, 0.3955], ["As", 0.8846, 0.6296, 0.3927], ["Ga", 0.0069, 0.2623, 0.3491], ["Ga", 0.2555, 0.0049, 0.3473], ["Ga", 0.0028, 0.7554, 0.3483], ["Ga", 0.2542, 0.5024, 0.3528], ["Ga", 0.4973, 0.25, 0.351], ["Ga", 0.7454, 0.9952, 0.3486], ["Ga", 0.4977, 0.7479, 0.3523], ["Ga", 0.7546, 0.5032, 0.349], ["As", 0.125, 0.125, 0.3059], ["As", 0.375, 0.375, 0.3059], ["As", 0.125, 0.625, 0.3059], ["As", 0.375, 0.875, 0.3059], ["As", 0.625, 0.125, 0.3059], ["As", 0.875, 0.375, 0.3059], ["As", 0.625, 0.625, 0.3059], ["As", 0.875, 0.875, 0.3059], ["Ga", 0.0, 0.0, 0.2622], ["Ga", 0.25, 0.25, 0.2622], ["Ga", 0.0, 0.5, 0.2622], ["Ga", 0.25, 0.75, 0.2622], ["Ga", 0.5, 0.0, 0.2622], ["Ga", 0.75, 0.25, 0.2622], ["Ga", 0.5, 0.5, 0.2622], ["Ga", 0.75, 0.75, 0.2622], ["As", 0.125, 0.375, 0.2185], ["As", 0.375, 0.125, 0.2185], ["As", 0.125, 0.875, 0.2185], ["As", 0.375, 0.625, 0.2185], ["As", 0.625, 0.375, 0.2185], ["As", 0.875, 0.125, 0.2185], ["As", 0.625, 0.875, 0.2185], ["As", 0.875, 0.625, 0.2185], ["Ga", 0.0, 0.25, 0.1748], ["Ga", 0.25, 0.0, 0.1748], ["Ga", 0.0, 0.75, 0.1748], ["Ga", 0.25, 0.5, 0.1748], ["Ga", 0.5, 0.25, 0.1748], ["Ga", 0.75, 0.0, 0.1748], ["Ga", 0.5, 0.75, 0.1748], ["Ga", 0.75, 0.5, 0.1748], ["As", 0.125, 0.125, 0.1311], ["As", 0.375, 0.375, 0.1311], ["As", 0.125, 0.625, 0.1311], ["As", 0.375, 0.875, 0.1311], ["As", 0.625, 0.125, 0.1311], ["As", 0.875, 0.375, 0.1311], ["As", 0.625, 0.625, 0.1311], ["As", 0.875, 0.875, 0.1311], ["Ga", 0.0109, 0.9932, 0.0852], ["Ga", 0.2452, 0.2558, 0.0862], ["Ga", 0.9993, 0.5006, 0.0878], ["Ga", 0.2536, 0.7535, 0.0859], ["Ga", 0.4972, 0.999, 0.0857], ["Ga", 0.756, 0.2481, 0.0888], ["Ga", 0.4953, 0.5015, 0.0889], ["Ga", 0.7491, 0.7554, 0.0882], ["As", 0.105, 0.365, 0.0454], ["As", 0.3851, 0.1356, 0.0398], ["As", 0.1441, 0.883, 0.0385], ["As", 0.3705, 0.616, 0.0425], ["As", 0.6347, 0.384, 0.0492], ["As", 0.8866, 0.1354, 0.0404], ["As", 0.6182, 0.8607, 0.0407], ["As", 0.8778, 0.6387, 0.0449], ["Ga", 0.9354, 0.2796, 0.9833], ["Ga", 0.2667, 0.0417, 0.9855], ["Ga", 0.0314, 0.7283, 0.001], ["Ga", 0.221, 0.4971, 0.0034], ["Ga", 0.5325, 0.2595, 0.0011], ["Ga", 0.7204, 0.0302, 0.0144], ["Ga", 0.5208, 0.6935, 0.9958], ["Ga", 0.7491, 0.5132, 0.0046], ["Al", 0.9761, 0.3925, 0.6276], ["O", 0.9453, 0.167, 0.6917], ["O", 0.0848, 0.4551, 0.8181], ["O", 0.0375, 0.071, 0.9346], ["Al", 0.991, 0.4932, 0.9442], ["O", 0.8244, 0.2143, 0.6131], ["O", 0.6265, 0.7559, 0.6859], ["O", 0.3281, 0.1558, 0.6117], ["Al", 0.9814, 0.1933, 0.584], ["O", 0.0049, 0.2136, 0.8559], ["O", 0.5801, 0.9235, 0.6193], ["O", 0.3552, 0.3955, 0.6302], ["Al", 0.4085, 0.9001, 0.8413], ["Al", 0.7287, 0.3944, 0.7477], ["Al", 0.5378, 0.5976, 0.6049], ["Al", 0.6481, 0.442, 0.5385], ["Al", 0.9211, 0.5105, 0.5397], ["O", 0.4575, 0.6031, 0.6517], ["O", 0.2731, 0.1672, 0.7812], ["O", 0.0081, 0.0502, 0.6127], ["O", 0.0126, 0.5401, 0.7303], ["Al", 0.8366, 0.9752, 0.7545], ["O", 0.6812, 0.0062, 0.7481], ["O", 0.4647, 0.0935, 0.6801], ["O", 0.76, 0.5613, 0.5353], ["O", 0.802, 0.8146, 0.8867], ["O", 0.38, 0.7655, 0.874], ["O", 0.6414, 0.7125, 0.6045], ["O", 0.9911, 0.8281, 0.9576], ["Al", 0.7169, 0.697, 0.5112], ["O", 0.8997, 0.1195, 0.7725], ["O", 0.7099, 0.2654, 0.7161], ["Al", 0.7853, 0.1548, 0.5138], ["Al", 0.0686, 0.355, 0.8618], ["O", 0.1046, 0.7156, 0.8247], ["O", 0.8321, 0.8724, 0.6328], ["Al", 0.4189, 0.2045, 0.799], ["O", 0.8318, 0.7721, 0.4827], ["O", 0.6231, 0.5755, 0.9705], ["O", 0.3049, 0.5285, 0.5281], ["O", 0.2262, 0.7812, 0.5394], ["O", 0.3326, 0.3427, 0.4671], ["O", 0.0855, 0.3045, 0.7517], ["O", 0.4605, 0.6383, 0.7404], ["Al", 0.2263, 0.8802, 0.6977], ["Al", 0.377, 0.4023, 0.5129], ["O", 0.6285, 0.1695, 0.8922], ["Al", 0.8061, 0.2238, 0.6689], ["O", 0.4577, 0.7687, 0.9544], ["O", 0.5585, 0.2082, 0.6114], ["Al", 0.4705, 0.7163, 0.69], ["O", 0.8668, 0.4344, 0.975], ["O", 0.0545, 0.8573, 0.8863], ["Al", 0.2341, 0.268, 0.7399], ["O", 0.0169, 0.9729, 0.4821], ["Al", 0.8965, 0.5288, 0.6898], ["Al", 0.0717, 0.6468, 0.6113], ["Al", 0.9305, 0.7744, 0.9095], ["O", 0.6943, 0.4939, 0.8867], ["O", 0.8661, 0.0499, 0.8687], ["Al", 0.3008, 0.6482, 0.5591], ["Al", 0.3158, 0.5332, 0.6442], ["Al", 0.314, 0.1089, 0.6645], ["O", 0.9287, 0.1302, 0.5355], ["O", 0.5664, 0.4608, 0.5839], ["O", 0.6403, 0.4264, 0.7889], ["O", 0.1927, 0.004, 0.6634], ["O", 0.3429, 0.3748, 0.7484], ["O", 0.0926, 0.5856, 0.9759], ["O", 0.0114, 0.5401, 0.6449], ["Al", 0.6929, 0.2135, 0.5843], ["O", 0.0586, 0.2617, 0.6281], ["Al", 0.3486, 0.4052, 0.8676], ["O", 0.6472, 0.8227, 0.5332], ["O", 0.8648, 0.9253, 0.8049], ["O", 0.3578, 0.8127, 0.6837], ["Al", 0.0749, 0.747, 0.5253], ["Al", 0.9556, 0.9063, 0.6013], ["O", 0.4202, 0.3071, 0.8377], ["Al", 0.3451, 0.525, 0.74], ["O", 0.2619, 0.1669, 0.9528], ["O", 0.5933, 0.3382, 0.9514], ["Al", 0.5518, 0.0625, 0.8701], ["O", 0.0206, 0.6314, 0.5583], ["O", 0.2569, 0.5526, 0.6935], ["O", 0.688, 0.7246, 0.7665], ["O", 0.4526, 0.0639, 0.8263], ["O", 0.644, 0.6484, 0.4644], ["O", 0.2246, 0.5962, 0.7658], ["O", 0.1078, 0.7674, 0.7013], ["O", 0.7996, 0.25, 0.4732], ["O", 0.1065, 0.697, 0.4722], ["Al", 0.566, 0.0691, 0.6395], ["O", 0.4571, 0.9599, 0.8931], ["Al", 0.5446, 0.7146, 0.7816], ["Al", 0.5388, 0.8205, 0.5757], ["Al", 0.213, 0.3059, 0.9422], ["O", 0.3371, 0.8769, 0.4679], ["O", 0.4552, 0.5009, 0.8974], ["Al", 0.0771, 0.1292, 0.6596], ["O", 0.2114, 0.3491, 0.8874], ["O", 0.0627, 0.3419, 0.9533], ["O", 0.8722, 0.382, 0.6684], ["O", 0.8781, 0.3595, 0.762], ["O", 0.9135, 0.6228, 0.9196], ["O", 0.9094, 0.9138, 0.714], ["Al", 0.2657, 0.1675, 0.5612], ["Al", 0.4248, 0.2901, 0.6024], ["O", 0.1198, 0.2095, 0.5519], ["O", 0.0795, 0.0017, 0.8126], ["O", 0.863, 0.6861, 0.6881], ["O", 0.7152, 0.3053, 0.5427], ["Al", 0.3186, 0.9102, 0.5223], ["O", 0.9414, 0.4001, 0.5757], ["Al", 0.9414, 0.1436, 0.9021], ["O", 0.5311, 0.0426, 0.4815], ["O", 0.4529, 0.9244, 0.5481], ["Al", 0.3812, 0.8521, 0.9215], ["O", 0.7525, 0.5227, 0.7171], ["O", 0.8245, 0.5596, 0.8276], ["Al", 0.9473, 0.0742, 0.8218], ["O", 0.2484, 0.917, 0.9438], ["O", 0.5312, 0.4527, 0.4998], ["Al", 0.6894, 0.8215, 0.6398], ["O", 0.2329, 0.0387, 0.5295], ["O", 0.7671, 0.0023, 0.4922], ["Al", 0.5714, 0.003, 0.7884], ["Al", 0.674, 0.524, 0.8276], ["Al", 0.731, 0.6784, 0.719], ["O", 0.0337, 0.7907, 0.6276], ["Al", 0.5875, 0.4784, 0.9264], ["Al", 0.0924, 0.931, 0.9323], ["Al", 0.9565, 0.8094, 0.6794], ["O", 0.6922, 0.1016, 0.6693], ["O", 0.121, 0.1563, 0.4601], ["Al", 0.0811, 0.1046, 0.5118], ["O", 0.2266, 0.6159, 0.6078], ["O", 0.2625, 0.9224, 0.8303], ["O", 0.5252, 0.1488, 0.7631], ["O", 0.2152, 0.2036, 0.6913], ["O", 0.4441, 0.6914, 0.5732], ["Al", 0.1762, 0.5878, 0.8169], ["O", 0.967, 0.4363, 0.8913], ["O", 0.6817, 0.0871, 0.5531], ["Al", 0.4271, 0.6232, 0.8635], ["O", 0.6395, 0.1347, 0.9813], ["O", 0.5456, 0.627, 0.8281], ["O", 0.3002, 0.4142, 0.9649], ["Al", 0.7868, 0.9233, 0.8509], ["O", 0.3738, 0.2829, 0.5499], ["Al", 0.6196, 0.9793, 0.5186], ["Al", 0.6165, 0.1325, 0.7183], ["Al", 0.1172, 0.861, 0.8365], ["Al", 0.8491, 0.5351, 0.8788], ["Al", 0.9491, 0.2308, 0.741], ["Al", 0.8859, 0.9113, 0.5021], ["Al", 0.2195, 0.0206, 0.7884], ["Al", 0.1404, 0.6275, 0.7203], ["O", 0.6487, 0.9811, 0.8373], ["O", 0.9669, 0.8589, 0.5469], ["O", 0.4909, 0.858, 0.7955], ["O", 0.8434, 0.2184, 0.9369], ["O", 0.2389, 0.9469, 0.7444], ["O", 0.9594, 0.4899, 0.4895], ["Al", 0.6868, 0.2167, 0.9363], ["O", 0.3037, 0.5434, 0.844], ["Al", 0.0106, 0.4347, 0.7705]]}, "structure_after_r2scan_melt": {"lattice_angstrom": [[11.336, 0.0, 0.0], [0.0, 11.336, 0.0], [0.0, 0.0, 32.428]], "sites_fractional": [["Ga", 0.9839, 0.9992, 0.4325], ["Ga", 0.2059, 0.2046, 0.442], ["Ga", 0.9995, 0.4894, 0.436], ["Ga", 0.2468, 0.7936, 0.45], ["Ga", 0.4797, 0.984, 0.4417], ["Ga", 0.779, 0.2866, 0.4459], ["Ga", 0.558, 0.5376, 0.4496], ["Ga", 0.7762, 0.7543, 0.4374], ["As", 0.1309, 0.3639, 0.3954], ["As", 0.3699, 0.1245, 0.3973], ["As", 0.1268, 0.8799, 0.394], ["As", 0.3782, 0.6325, 0.4091], ["As", 0.6355, 0.3875, 0.3998], ["As", 0.8606, 0.1337, 0.3957], ["As", 0.628, 0.8735, 0.4003], ["As", 0.8894, 0.6281, 0.3919], ["Ga", 0.0017, 0.249, 0.3496], ["Ga", 0.2541, 0.998, 0.3486], ["Ga", 0.0062, 0.7544, 0.3481], ["Ga", 0.258, 0.5016, 0.3558], ["Ga", 0.5028, 0.2567, 0.3531], ["Ga", 0.7425, 0.9979, 0.3521], ["Ga", 0.497, 0.7497, 0.3543], ["Ga", 0.7535, 0.5003, 0.3502], ["As", 0.125, 0.125, 0.3059], ["As", 0.375, 0.375, 0.3059], ["As", 0.125, 0.625, 0.3059], ["As", 0.375, 0.875, 0.3059], ["As", 0.625, 0.125, 0.3059], ["As", 0.875, 0.375, 0.3059], ["As", 0.625, 0.625, 0.3059], ["As", 0.875, 0.875, 0.3059], ["Ga", 0.0, 0.0, 0.2622], ["Ga", 0.25, 0.25, 0.2622], ["Ga", 0.0, 0.5, 0.2622], ["Ga", 0.25, 0.75, 0.2622], ["Ga", 0.5, 0.0, 0.2622], ["Ga", 0.75, 0.25, 0.2622], ["Ga", 0.5, 0.5, 0.2622], ["Ga", 0.75, 0.75, 0.2622], ["As", 0.125, 0.375, 0.2185], ["As", 0.375, 0.125, 0.2185], ["As", 0.125, 0.875, 0.2185], ["As", 0.375, 0.625, 0.2185], ["As", 0.625, 0.375, 0.2185], ["As", 0.875, 0.125, 0.2185], ["As", 0.625, 0.875, 0.2185], ["As", 0.875, 0.625, 0.2185], ["Ga", 0.0, 0.25, 0.1748], ["Ga", 0.25, 0.0, 0.1748], ["Ga", 0.0, 0.75, 0.1748], ["Ga", 0.25, 0.5, 0.1748], ["Ga", 0.5, 0.25, 0.1748], ["Ga", 0.75, 0.0, 0.1748], ["Ga", 0.5, 0.75, 0.1748], ["Ga", 0.75, 0.5, 0.1748], ["As", 0.125, 0.125, 0.1311], ["As", 0.375, 0.375, 0.1311], ["As", 0.125, 0.625, 0.1311], ["As", 0.375, 0.875, 0.1311], ["As", 0.625, 0.125, 0.1311], ["As", 0.875, 0.375, 0.1311], ["As", 0.625, 0.625, 0.1311], ["As", 0.875, 0.875, 0.1311], ["Ga", 0.0062, 0.9932, 0.0827], ["Ga", 0.247, 0.254, 0.0811], ["Ga", 0.0014, 0.4992, 0.0831], ["Ga", 0.2474, 0.7474, 0.0829], ["Ga", 0.4988, 0.9987, 0.0847], ["Ga", 0.7588, 0.245, 0.0858], ["Ga", 0.5073, 0.4895, 0.086], ["Ga", 0.7541, 0.7485, 0.0863], ["As", 0.1109, 0.3623, 0.0338], ["As", 0.3838, 0.1274, 0.0377], ["As", 0.1374, 0.8812, 0.0354], ["As", 0.3729, 0.6079, 0.0395], ["As", 0.6382, 0.3657, 0.0425], ["As", 0.8853, 0.1203, 0.0387], ["As", 0.6133, 0.8564, 0.0426], ["As", 0.882, 0.6392, 0.0396], ["Ga", 0.0175, 0.2018, 0.9789], ["Ga", 0.2586, 0.0162, 0.9888], ["Ga", 0.0167, 0.7508, 0.99], ["Ga", 0.2252, 0.5106, 0.9944], ["Ga", 0.5218, 0.24, 0.9919], ["Ga", 0.7286, 0.0079, 0.0073], ["Ga", 0.5347, 0.6809, 0.9968], ["Ga", 0.7546, 0.5008, 0.9996], ["Al", 0.2585, 0.7466, 0.7019], ["O", 0.8358, 0.5268, 0.7219], ["O", 0.7546, 0.6702, 0.9229], ["O", 0.4294, 0.3085, 0.9531], ["Al", 0.7062, 0.7588, 0.7147], ["O", 0.8032, 0.7774, 0.759], ["O", 0.1152, 0.9119, 0.6007], ["O", 0.8616, 0.2973, 0.6912], ["Al", 0.1798, 0.4058, 0.5955], ["O", 0.9387, 0.9068, 0.7023], ["O", 0.8313, 0.3102, 0.6064], ["O", 0.4491, 0.5371, 0.5801], ["Al", 0.457, 0.5825, 0.8453], ["Al", 0.1584, 0.2173, 0.6613], ["Al", 0.8253, 0.6161, 0.7714], ["Al", 0.9676, 0.4054, 0.5174], ["Al", 0.0881, 0.6412, 0.5266], ["O", 0.7028, 0.1501, 0.5629], ["O", 0.2179, 0.9065, 0.6953], ["O", 0.0868, 0.3079, 0.6245], ["O", 0.4601, 0.9691, 0.6662], ["Al", 0.5853, 0.8184, 0.8523], ["O", 0.8522, 0.0958, 0.7406], ["O", 0.8629, 0.5482, 0.6184], ["O", 0.9719, 0.9671, 0.5358], ["O", 0.5808, 0.6649, 0.8633], ["O", 0.4633, 0.8845, 0.8805], ["O", 0.6979, 0.8944, 0.6839], ["O", 0.9127, 0.508, 0.8678], ["Al", 0.8927, 0.5775, 0.6731], ["O", 0.808, 0.0942, 0.892], ["O", 0.0439, 0.4482, 0.5674], ["Al", 0.595, 0.1656, 0.5199], ["Al", 0.2678, 0.3962, 0.8224], ["O", 0.1594, 0.1258, 0.558], ["O", 0.8128, 0.0392, 0.8067], ["Al", 0.3231, 0.265, 0.7354], ["O", 0.472, 0.5343, 0.6703], ["O", 0.6168, 0.5553, 0.9726], ["O", 0.7061, 0.6328, 0.4686], ["O", 0.54, 0.0322, 0.4951], ["O", 0.5629, 0.4933, 0.5043], ["O", 0.118, 0.7423, 0.728], ["O", 0.896, 0.7945, 0.6087], ["Al", 0.9647, 0.9249, 0.5897], ["Al", 0.448, 0.3736, 0.5757], ["O", 0.5571, 0.0933, 0.9041], ["Al", 0.5533, 0.2139, 0.7547], ["O", 0.2946, 0.7153, 0.8947], ["O", 0.503, 0.3302, 0.623], ["Al", 0.704, 0.5441, 0.5162], ["O", 0.8702, 0.4805, 0.9617], ["O", 0.9514, 0.9096, 0.8549], ["Al", 0.3325, 0.0649, 0.7837], ["O", 0.8935, 0.8649, 0.4604], ["Al", 0.3171, 0.0223, 0.6828], ["Al", 0.1847, 0.4808, 0.6876], ["Al", 0.7927, 0.8176, 0.9245], ["O", 0.7056, 0.4655, 0.891], ["O", 0.3365, 0.9113, 0.7933], ["Al", 0.2141, 0.7856, 0.6027], ["Al", 0.4763, 0.8781, 0.6197], ["Al", 0.5132, 0.3837, 0.6723], ["O", 0.3535, 0.0481, 0.5468], ["O", 0.2946, 0.3329, 0.5699], ["O", 0.7229, 0.867, 0.8767], ["O", 0.3296, 0.8924, 0.601], ["O", 0.4658, 0.3155, 0.72], ["O", 0.7432, 0.9389, 0.9538], ["O", 0.2921, 0.5877, 0.7129], ["Al", 0.4547, 0.6222, 0.7144], ["O", 0.3088, 0.1069, 0.7285], ["Al", 0.1922, 0.6236, 0.9193], ["O", 0.4934, 0.7222, 0.6195], ["O", 0.8375, 0.2769, 0.8385], ["O", 0.487, 0.7935, 0.5378], ["Al", 0.9768, 0.8322, 0.5049], ["Al", 0.0432, 0.1179, 0.5225], ["O", 0.6003, 0.6569, 0.7296], ["Al", 0.1047, 0.63, 0.7656], ["O", 0.0471, 0.1368, 0.8604], ["O", 0.6541, 0.139, 0.9778], ["Al", 0.3978, 0.8038, 0.9214], ["O", 0.2517, 0.4914, 0.6333], ["O", 0.403, 0.7117, 0.818], ["O", 0.2775, 0.3211, 0.8698], ["O", 0.2065, 0.0931, 0.8139], ["O", 0.1182, 0.7652, 0.4898], ["O", 0.0725, 0.6631, 0.8862], ["O", 0.5862, 0.8576, 0.801], ["O", 0.0767, 0.094, 0.4688], ["O", 0.182, 0.6803, 0.5669], ["Al", 0.961, 0.4145, 0.617], ["O", 0.3591, 0.9338, 0.9502], ["Al", 0.0361, 0.5738, 0.841], ["Al", 0.5344, 0.6757, 0.5683], ["Al", 0.812, 0.9771, 0.8554], ["O", 0.6007, 0.9459, 0.6001], ["O", 0.111, 0.4431, 0.8234], ["Al", 0.2404, 0.0238, 0.5901], ["O", 0.4615, 0.5051, 0.8947], ["O", 0.1316, 0.0934, 0.9699], ["O", 0.9669, 0.6229, 0.7926], ["O", 0.7542, 0.5014, 0.7985], ["O", 0.1018, 0.4912, 0.7393], ["O", 0.2308, 0.3242, 0.6938], ["Al", 0.7094, 0.05, 0.6046], ["Al", 0.798, 0.2759, 0.5493], ["O", 0.6682, 0.3747, 0.6819], ["O", 0.2268, 0.3149, 0.7766], ["O", 0.4034, 0.7676, 0.7286], ["O", 0.8138, 0.4394, 0.5342], ["Al", 0.4339, 0.9304, 0.522], ["O", 0.2553, 0.1051, 0.6397], ["Al", 0.872, 0.947, 0.7596], ["O", 0.7124, 0.2442, 0.4963], ["O", 0.3631, 0.8955, 0.4719], ["Al", 0.0402, 0.8195, 0.8866], ["O", 0.3873, 0.4825, 0.8139], ["O", 0.9631, 0.2786, 0.7652], ["Al", 0.7858, 0.4308, 0.8447], ["O", 0.1622, 0.8811, 0.8585], ["O", 0.6962, 0.6437, 0.5595], ["Al", 0.9491, 0.1915, 0.7173], ["O", 0.6791, 0.1307, 0.6509], ["O", 0.9478, 0.2445, 0.53], ["Al", 0.0831, 0.9949, 0.8266], ["Al", 0.5989, 0.5852, 0.9139], ["Al", 0.6029, 0.0236, 0.6846], ["O", 0.0289, 0.5037, 0.6629], ["Al", 0.9195, 0.2032, 0.8829], ["Al", 0.0811, 0.8982, 0.7235], ["Al", 0.8249, 0.1902, 0.7882], ["O", 0.9393, 0.7022, 0.5365], ["O", 0.9062, 0.3794, 0.4625], ["Al", 0.3102, 0.2018, 0.5367], ["O", 0.2727, 0.7111, 0.6469], ["O", 0.4299, 0.1902, 0.7863], ["O", 0.1693, 0.6693, 0.8136], ["O", 0.7036, 0.278, 0.7631], ["O", 0.8173, 0.7137, 0.6775], ["Al", 0.265, 0.7794, 0.8345], ["O", 0.0329, 0.9468, 0.7744], ["O", 0.8532, 0.9984, 0.6195], ["Al", 0.3681, 0.3899, 0.9136], ["O", 0.1394, 0.6516, 0.971], ["O", 0.5044, 0.7139, 0.9419], ["O", 0.9543, 0.253, 0.9311], ["Al", 0.2077, 0.1735, 0.8636], ["O", 0.4768, 0.2537, 0.5378], ["Al", 0.8412, 0.6671, 0.5829], ["Al", 0.3816, 0.5933, 0.6285], ["Al", 0.8454, 0.8654, 0.6595], ["Al", 0.8309, 0.5327, 0.9146], ["Al", 0.0826, 0.3742, 0.7743], ["Al", 0.7519, 0.2712, 0.6521], ["Al", 0.4229, 0.0245, 0.904], ["Al", 0.4534, 0.8149, 0.7793], ["O", 0.5775, 0.0823, 0.7313], ["O", 0.2551, 0.251, 0.49], ["O", 0.2487, 0.4837, 0.9365], ["O", 0.296, 0.0943, 0.8933], ["O", 0.0687, 0.136, 0.6926], ["O", 0.0515, 0.5214, 0.4926], ["Al", 0.687, 0.0738, 0.928], ["O", 0.9554, 0.8134, 0.9352], ["Al", 0.7655, 0.383, 0.7259]]}, "structure_after_r2scan": {"lattice_angstrom": [[11.336, 0.0, 0.0], [0.0, 11.336, 0.0], [0.0, 0.0, 32.428]], "sites_fractional": [["Ga", 0.9807, 0.9991, 0.4318], ["Ga", 0.199, 0.2037, 0.4427], ["Ga", 0.0, 0.4909, 0.4363], ["Ga", 0.2424, 0.7993, 0.4518], ["Ga", 0.4784, 0.9908, 0.442], ["Ga", 0.7736, 0.2906, 0.4459], ["Ga", 0.5507, 0.5449, 0.4504], ["Ga", 0.7742, 0.758, 0.4374], ["As", 0.1285, 0.3654, 0.396], ["As", 0.3668, 0.126, 0.3981], ["As", 0.1263, 0.8829, 0.394], ["As", 0.3759, 0.6394, 0.4095], ["As", 0.6298, 0.3917, 0.4002], ["As", 0.8584, 0.1369, 0.396], ["As", 0.6249, 0.8772, 0.3997], ["As", 0.8878, 0.6286, 0.393], ["Ga", 0.9974, 0.2501, 0.3506], ["Ga", 0.2544, 0.0033, 0.3495], ["Ga", 0.0067, 0.753, 0.349], ["Ga", 0.2582, 0.5024, 0.355], ["Ga", 0.5015, 0.2558, 0.3536], ["Ga", 0.745, 0.0012, 0.3513], ["Ga", 0.4968, 0.7492, 0.3545], ["Ga", 0.7528, 0.5026, 0.3507], ["As", 0.125, 0.125, 0.3059], ["As", 0.375, 0.375, 0.3059], ["As", 0.125, 0.625, 0.3059], ["As", 0.375, 0.875, 0.3059], ["As", 0.625, 0.125, 0.3059], ["As", 0.875, 0.375, 0.3059], ["As", 0.625, 0.625, 0.3059], ["As", 0.875, 0.875, 0.3059], ["Ga", 0.0, 0.0, 0.2622], ["Ga", 0.25, 0.25, 0.2622], ["Ga", 0.0, 0.5, 0.2622], ["Ga", 0.25, 0.75, 0.2622], ["Ga", 0.5, 0.0, 0.2622], ["Ga", 0.75, 0.25, 0.2622], ["Ga", 0.5, 0.5, 0.2622], ["Ga", 0.75, 0.75, 0.2622], ["As", 0.125, 0.375, 0.2185], ["As", 0.375, 0.125, 0.2185], ["As", 0.125, 0.875, 0.2185], ["As", 0.375, 0.625, 0.2185], ["As", 0.625, 0.375, 0.2185], ["As", 0.875, 0.125, 0.2185], ["As", 0.625, 0.875, 0.2185], ["As", 0.875, 0.625, 0.2185], ["Ga", 0.0, 0.25, 0.1748], ["Ga", 0.25, 0.0, 0.1748], ["Ga", 0.0, 0.75, 0.1748], ["Ga", 0.25, 0.5, 0.1748], ["Ga", 0.5, 0.25, 0.1748], ["Ga", 0.75, 0.0, 0.1748], ["Ga", 0.5, 0.75, 0.1748], ["Ga", 0.75, 0.5, 0.1748], ["As", 0.125, 0.125, 0.1311], ["As", 0.375, 0.375, 0.1311], ["As", 0.125, 0.625, 0.1311], ["As", 0.375, 0.875, 0.1311], ["As", 0.625, 0.125, 0.1311], ["As", 0.875, 0.375, 0.1311], ["As", 0.625, 0.625, 0.1311], ["As", 0.875, 0.875, 0.1311], ["Ga", 0.003, 0.9982, 0.084], ["Ga", 0.249, 0.2518, 0.0821], ["Ga", 0.9983, 0.5004, 0.0832], ["Ga", 0.2494, 0.7498, 0.084], ["Ga", 0.4938, 0.9993, 0.0851], ["Ga", 0.7547, 0.246, 0.0853], ["Ga", 0.5026, 0.492, 0.0856], ["Ga", 0.7504, 0.7532, 0.0871], ["As", 0.1064, 0.362, 0.0346], ["As", 0.3799, 0.1268, 0.0377], ["As", 0.1312, 0.8786, 0.0372], ["As", 0.3684, 0.61, 0.0403], ["As", 0.6293, 0.3675, 0.0415], ["As", 0.8814, 0.1235, 0.0386], ["As", 0.6102, 0.857, 0.0422], ["As", 0.8737, 0.6374, 0.0404], ["Ga", 0.014, 0.2088, 0.9792], ["Ga", 0.2485, 0.0144, 0.9903], ["Ga", 0.0074, 0.7507, 0.9916], ["Ga", 0.2151, 0.5107, 0.9961], ["Ga", 0.5152, 0.2436, 0.991], ["Ga", 0.7213, 0.0109, 0.0076], ["Ga", 0.5277, 0.6846, 0.9972], ["Ga", 0.7494, 0.5016, 0.9996], ["Al", 0.2515, 0.7532, 0.7032], ["O", 0.8255, 0.5329, 0.7236], ["O", 0.7491, 0.6733, 0.9226], ["O", 0.4234, 0.3108, 0.9523], ["Al", 0.6967, 0.7648, 0.7156], ["O", 0.7934, 0.7859, 0.7593], ["O", 0.1073, 0.9212, 0.6016], ["O", 0.8523, 0.3012, 0.6904], ["Al", 0.175, 0.413, 0.5946], ["O", 0.9317, 0.9124, 0.7029], ["O", 0.8261, 0.3187, 0.6058], ["O", 0.4402, 0.5487, 0.5791], ["Al", 0.4449, 0.5884, 0.8459], ["Al", 0.1502, 0.225, 0.6605], ["Al", 0.812, 0.6229, 0.7725], ["Al", 0.9597, 0.4112, 0.5172], ["Al", 0.0822, 0.6438, 0.5287], ["O", 0.696, 0.1576, 0.563], ["O", 0.2087, 0.9129, 0.6967], ["O", 0.0805, 0.317, 0.6235], ["O", 0.4508, 0.9771, 0.6673], ["Al", 0.5738, 0.8219, 0.853], ["O", 0.8399, 0.1013, 0.7395], ["O", 0.8544, 0.5565, 0.6184], ["O", 0.9663, 0.9722, 0.5365], ["O", 0.5686, 0.669, 0.8646], ["O", 0.4503, 0.8849, 0.8817], ["O", 0.6899, 0.9032, 0.6864], ["O", 0.9023, 0.5088, 0.8681], ["Al", 0.8812, 0.5852, 0.6737], ["O", 0.7949, 0.096, 0.8924], ["O", 0.0384, 0.462, 0.5673], ["Al", 0.5887, 0.1735, 0.5208], ["Al", 0.2604, 0.3986, 0.8217], ["O", 0.1536, 0.134, 0.5572], ["O", 0.8022, 0.0418, 0.8065], ["Al", 0.3162, 0.2782, 0.7342], ["O", 0.4616, 0.5429, 0.6695], ["O", 0.6119, 0.5587, 0.9734], ["O", 0.704, 0.6384, 0.4691], ["O", 0.5342, 0.0413, 0.4956], ["O", 0.5598, 0.5001, 0.5045], ["O", 0.1106, 0.7496, 0.731], ["O", 0.8858, 0.802, 0.6098], ["Al", 0.9559, 0.9329, 0.5908], ["Al", 0.4424, 0.3863, 0.5738], ["O", 0.5441, 0.0917, 0.9051], ["Al", 0.5457, 0.2269, 0.7521], ["O", 0.2773, 0.7164, 0.8979], ["O", 0.5024, 0.3409, 0.6201], ["Al", 0.7003, 0.5532, 0.5169], ["O", 0.8628, 0.479, 0.9616], ["O", 0.9409, 0.9126, 0.8562], ["Al", 0.3198, 0.0833, 0.7809], ["O", 0.8907, 0.8699, 0.4611], ["Al", 0.3061, 0.028, 0.6827], ["Al", 0.1729, 0.4896, 0.6873], ["Al", 0.784, 0.821, 0.9248], ["O", 0.6938, 0.4709, 0.8915], ["O", 0.3295, 0.9343, 0.7862], ["Al", 0.2062, 0.7951, 0.6043], ["Al", 0.4678, 0.8876, 0.6205], ["Al", 0.5094, 0.3953, 0.6694], ["O", 0.3516, 0.0575, 0.5485], ["O", 0.289, 0.3428, 0.5685], ["O", 0.7118, 0.8716, 0.8766], ["O", 0.3218, 0.9022, 0.6006], ["O", 0.4605, 0.3244, 0.7164], ["O", 0.7328, 0.9424, 0.9539], ["O", 0.281, 0.5916, 0.7125], ["Al", 0.4459, 0.6277, 0.7152], ["O", 0.2959, 0.122, 0.7258], ["Al", 0.1744, 0.62, 0.922], ["O", 0.4827, 0.7318, 0.6195], ["O", 0.8279, 0.2814, 0.8395], ["O", 0.48, 0.8029, 0.5388], ["Al", 0.9737, 0.8378, 0.5057], ["Al", 0.0359, 0.1222, 0.5231], ["O", 0.5931, 0.6592, 0.728], ["Al", 0.0927, 0.6354, 0.7664], ["O", 0.0367, 0.1352, 0.8614], ["O", 0.6463, 0.14, 0.9783], ["Al", 0.3871, 0.8048, 0.9226], ["O", 0.244, 0.4998, 0.6326], ["O", 0.3816, 0.722, 0.8212], ["O", 0.2671, 0.3225, 0.8701], ["O", 0.1966, 0.1036, 0.8143], ["O", 0.1143, 0.7711, 0.4917], ["O", 0.0586, 0.6623, 0.8874], ["O", 0.5695, 0.8542, 0.8012], ["O", 0.0695, 0.0963, 0.469], ["O", 0.1733, 0.6861, 0.5687], ["Al", 0.9542, 0.4241, 0.6167], ["O", 0.3483, 0.934, 0.9508], ["Al", 0.0252, 0.5725, 0.8409], ["Al", 0.5266, 0.6842, 0.5689], ["Al", 0.8025, 0.981, 0.8551], ["O", 0.5934, 0.9541, 0.6007], ["O", 0.1001, 0.4396, 0.8238], ["Al", 0.233, 0.0326, 0.59], ["O", 0.449, 0.5081, 0.895], ["O", 0.129, 0.1021, 0.9704], ["O", 0.9547, 0.626, 0.7939], ["O", 0.7406, 0.5132, 0.8004], ["O", 0.0906, 0.4983, 0.74], ["O", 0.2215, 0.3347, 0.6925], ["Al", 0.7012, 0.0583, 0.605], ["Al", 0.7927, 0.2811, 0.5496], ["O", 0.6617, 0.3874, 0.6805], ["O", 0.221, 0.3234, 0.775], ["O", 0.3919, 0.77, 0.7302], ["O", 0.8072, 0.4442, 0.5334], ["Al", 0.4295, 0.9397, 0.5231], ["O", 0.2477, 0.1124, 0.6393], ["Al", 0.8618, 0.953, 0.7583], ["O", 0.7078, 0.2501, 0.4963], ["O", 0.358, 0.9049, 0.4726], ["Al", 0.0269, 0.8209, 0.8875], ["O", 0.3793, 0.4869, 0.8142], ["O", 0.9529, 0.2805, 0.765], ["Al", 0.775, 0.4354, 0.8449], ["O", 0.1501, 0.879, 0.8572], ["O", 0.6886, 0.6535, 0.5603], ["Al", 0.9388, 0.1962, 0.7167], ["O", 0.6707, 0.14, 0.651], ["O", 0.9422, 0.25, 0.5309], ["Al", 0.0737, 0.9992, 0.8276], ["Al", 0.5896, 0.5887, 0.9143], ["Al", 0.5952, 0.0313, 0.6849], ["O", 0.0184, 0.5095, 0.6637], ["Al", 0.9086, 0.2044, 0.8835], ["Al", 0.0733, 0.9038, 0.7251], ["Al", 0.8152, 0.1972, 0.7878], ["O", 0.9331, 0.71, 0.5372], ["O", 0.9045, 0.3794, 0.4625], ["Al", 0.3087, 0.2104, 0.5365], ["O", 0.2634, 0.7231, 0.6483], ["O", 0.4186, 0.2072, 0.783], ["O", 0.1568, 0.6601, 0.8155], ["O", 0.6949, 0.2883, 0.7626], ["O", 0.808, 0.7212, 0.6781], ["Al", 0.2453, 0.7619, 0.8426], ["O", 0.021, 0.9542, 0.7753], ["O", 0.8456, 0.0071, 0.62], ["Al", 0.3564, 0.3923, 0.9139], ["O", 0.1278, 0.6489, 0.9728], ["O", 0.4956, 0.7169, 0.9429], ["O", 0.9493, 0.2555, 0.9314], ["Al", 0.1963, 0.1755, 0.8643], ["O", 0.4716, 0.2643, 0.5372], ["Al", 0.8352, 0.6753, 0.5831], ["Al", 0.3699, 0.6032, 0.6288], ["Al", 0.8352, 0.8732, 0.6607], ["Al", 0.823, 0.5355, 0.9148], ["Al", 0.0733, 0.377, 0.7735], ["Al", 0.7428, 0.2804, 0.651], ["Al", 0.4104, 0.0251, 0.9054], ["Al", 0.4317, 0.8249, 0.7811], ["O", 0.5733, 0.0932, 0.7311], ["O", 0.2527, 0.2553, 0.4898], ["O", 0.24, 0.4846, 0.9374], ["O", 0.2847, 0.095, 0.8944], ["O", 0.0574, 0.1448, 0.6913], ["O", 0.0485, 0.5267, 0.4922], ["Al", 0.6755, 0.076, 0.9284], ["O", 0.9469, 0.8173, 0.9363], ["Al", 0.7576, 0.3905, 0.725]]}, "definitions": "The barrier for holes is the channel's valence edge less the insulator's, and that for electrons is the insulator's conduction edge less the channel's. By our own rule, the glass's valence edge passes over one filled level for every 20 anions, which in oxides usually puts it 0.2 to 0.7 eV under the highest, and with nitrogen can put it further. Its conduction edge passes over up to as many empty levels that are spread over fewer than ten atoms.", "run_times": ["r²SCAN and HSE06 on the channel's crystal in our DFT code (8 atoms): 46 s on 16 vCPUs (Intel Xeon).", "melt, quench and vibrations of the glass with PET-MAD, 6 runs (125 atoms): 1,840 to 2,189 s each on 4 vCPUs (Intel Xeon).", "r²SCAN relaxation of the glass in our DFT code, 6 runs (125 atoms): 111 to 282 s each on 16 vCPUs (AMD EPYC, Intel Xeon).", "levels of the glass in our DFT code, once with HSE06 and twice with dielectric-dependent PBE0, 6 runs (125 atoms): 141 to 354 s each on 16 vCPUs (AMD EPYC, Intel Xeon).", "melt and quench of the insulator on the channel with PET-MAD, 10 runs (255 atoms): 666 to 1,733 s each on 16 vCPUs (AMD EPYC, Intel Xeon).", "r²SCAN dynamics of the stack in our DFT code, 390 runs (255 atoms): 588 to 5,120 s each on 16 vCPUs (AMD EPYC, Intel Xeon).", "r²SCAN relaxation of the stack in our DFT code, 20 runs (255 atoms): 147 to 330 s each on 16 vCPUs (AMD EPYC, Intel Xeon)."]}